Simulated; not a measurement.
{"formula": "ScRuRhGe", "space_group": "F-43m", "property": "Mössbauer parameters", "of": {"nucleus": "99Ru"}, "method": {"name": "r²SCAN", "program": "dft", "known_error": "In our tests its isomer shifts missed 11 measured ones by 0.06 mm/s on average, of a range of 1.9."}, "notes": ["The parameters are for atoms at rest. Velocities are for the γ ray of 89.4 keV.", "The isomer shift is against Ru metal, from the density at the nucleus by a straight line that is fitted to the measured shifts of 11 sites. Four of those are complex ions, which we calculated in salts of our own choice."], "structure": {"cell": {"a": 6.161}, "sites": [["Sc", "4a", 0, 0, 0], ["Ru", "4c", 0.25, 0.25, 0.25], ["Rh", "4d", 0.75, 0.75, 0.75], ["Ge", "4b", 0.5, 0.5, 0.5]], "relaxed_in": "r²SCAN", "starting_structure": "a calculated one from the Alexandria database"}, "values": {"sites": {"Ru": {"isomer_shift_mm_per_s": -0.64, "quadrupole_coupling_mm_per_s": 0}}}, "ground_state": {"method": "r²SCAN", "program": "dft", "energy_above_hull_meV_per_atom": 0, "magnetic_order": "none"}, "notes_on_the_results": {"notes": ["By Löwdin's projections, Ru's d orbitals hold 7.59 electrons. These counts move charge from anions to cations, so they compare only between sites with like neighbours, and to about 0.03 electron."]}, "run_times": {"this_property": ["r²SCAN single point with electric field gradients, 2 runs (4 atoms): 16 s (19×19×19 k-mesh) and 37 s (26×26×26 k-mesh) on 4 vCPUs (AMD EPYC).", "r²SCAN single point (4 atoms, 15×15×15 k-mesh): 11 s on 4 vCPUs (AMD EPYC).", "Together these used 4.3 vCPU-minutes."]}}